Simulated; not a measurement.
{"property": "hyperfine couplings of a paramagnetic defect, as ESR and ENDOR would see them", "host": "zinc-blende GaAs", "formula": "GaAs", "defect": "Au on a site of Ga", "symbol": "Au_Ga", "charge": -1, "spin_S": "1/2", "method": "Every coupling is calculated by DFT, and not measured, in the plane-wave PAW program VASP 6.6.1 (a patched build), with the tensors as in Szász, Hornos, Marsman and Gali (Phys. Rev. B 88, 075202). Each is under its method's name: the screened hybrid HSE06; DD-PBE0, an unscreened hybrid with a share of 1/ε∞ = 0.086 of exact exchange (with ε∞ from r²SCAN in our DFT code); the meta-GGA r²SCAN; or the GGA PBEsol. With less exact exchange a trapped carrier tends to spread further. The cell has 216 sites, on r²SCAN's lattice from our DFT code, with one mean-value k-point, a cutoff of 400 eV and the PAW files As_GW, Au and Ga_GW. The starting structure and the spin came from an earlier search over sites, shapes and spins, in r²SCAN and HSE06 in our DFT code. HSE06 relaxed it at that spin, aiming at forces under 0.05 eV/Å. Each method was then made self-consistent at that one structure and spin, from HSE06's orbitals. To show the one k-point's error, which is probably smaller in the hybrids, PBEsol was also run on a 2×2×2 Monkhorst–Pack mesh. The contact term includes VASP's perturbative term for the core's polarisation at Au, which VASP finds with a GGA's potential in every method. It leaves out the frozen core's polarisation at As and Ga. No quadrupole coupling is given for Au and Ga, as the field gradient there depends too much on the PAW file or on spin–orbit coupling. The calculation is scalar-relativistic, with no spin–orbit coupling, and so has no g shift and no orbital term. It has no vibrations either. Nuclear spins, moments and abundances are from EasySpin's table, after Stone (IAEA INDC(NDS)-0658 and 0650).", "lab_check": "For transition-metal guests' own nuclei, the method missed its check against 28 measured couplings: HSE06's median error in a coupling's size was 39%, with 8 within 30%. DD-PBE0's was 39%, r²SCAN's 51% and PBEsol's 48%. Even the 16 d³ and d⁵ ions of V to Fe, which have little orbital moment, were all too small in size in HSE06, by 30 to 57%. The 5 d⁷ and d⁸ ions of Co, Ni and Cu, whose orbital term is left out, were all too large, by 15 to 216%. For nuclei other than transition-metal guests' own, the method passed its check against 73 measured couplings of 45 centres: HSE06's median error in a coupling's size was 7%, with 65 within 30%. DD-PBE0's was 7%, r²SCAN's 10% and PBEsol's 19%. HSE06's median error in 16 measured quadrupole couplings' sizes was 8%, and 58 of 71 centres had the point group of their source's model. Signs weren't checked, and many of the measured values were read from abstracts or from others' tables. Another 8 measured centres have no finished calculation.", "known_error": "In tests in HSE06 on a few centres, the largest coupling of the atom with the most spin changed by up to 7% in a cell twice as large (5 centres, in SiC, AlN, Si₃N₄ and HfO₂), by up to 3% with a higher cutoff and finer grids (9 centres), and by under 1% when relaxed further (10). In the first two of those tests, weaker couplings changed by up to 11% and 6%. All of those were at the Γ point. For five more centres in smaller cells of InGaZnO₄, In₂O₃ and ZnO, three of them at a mean-value point, the higher cutoff and finer grids changed none by over 4%. In narrower gaps the spin reaches further, and the errors are larger: for Se⁺ in Si, in PBEsol, 512 sites on a mesh changed the nearest Si's coupling by about 20%, and a weaker one by over a factor of two. Each PAW file was tested on a few small radicals or free ions, against all-electron X2C in PySCF in the same functional, with the coupling's operator by our own code. Each isotope below has VASP's error in a for the worst test with s-like spin, and for the worst with pure p or d spin, whose a comes from polarisation alone, where there was such a test. Those errors are percentages of the all-electron HSE06 value, and a positive one lies on the side away from zero. With p or d spin, much of r²SCAN's and PBEsol's difference from HSE06 in a is this error in the core's treatment, so b and the atoms' spins compare the functionals more fairly. The field gradients weren't tested in that way. Quadrupole couplings of B, Zn, Ga, Ge and In may be somewhat off. Searching 47 defects again, with three times the random moves, found a state that was over 0.1 eV lower at 5 of their 154 stable charges (3%), all in oxides.", "definitions": "Couplings are for H = S·A·I, with the state's whole spin S, and include the sign of the isotope's magnetic moment. The isotropic part a is the contact term. The axial part b is half of the dipolar principal value of largest size, so an axial tensor has a + 2b along its axis and a − b across it. At g = 2, 28.0 MHz splits a line by 1 mT. Vzz is the electric field gradient's principal value of largest size, and η is |Vxx − Vyy|/|Vzz|. In the methods other than HSE06, b and Vzz are from the principal values whose axes lie nearest to HSE06's. An atom's spin is the net spin, in electrons, of all the space that is nearer to it than to any other atom, so a vacancy's is shared among its neighbours. The parts by angular momentum are those within its PAW sphere, which misses much of a diffuse orbital and can take in some of a neighbour's. Places are in Å from the defect's middle. They and the axes are in the Cartesian frame of the primitive cell below. A small v is a vacancy.", "notes": ["In PBEsol the largest coupling of the atom with the most spin differs between the one k-point and the mesh by 23% of the larger, so the other methods' values may be rough too.", "Spin lies in the d shell of Au. Except in high-spin d⁵ and octahedral d³, the missing orbital term can change its couplings by up to a factor of three, or even their sign."], "structure_in_HSE06": {"in_words": "One Au lies on a 4-fold site of Ga, with 4 As at 2.49 to 2.53 Å.", "atoms_as_element_x_y_z_spin": ["Au 0.00 0.00 0.00 0.20", "As -1.40 -1.37 1.53 0.07", "As 1.55 -1.36 -1.40 0.07", "As -1.41 1.50 -1.42 0.01", "As 1.49 1.43 1.46 0.27"]}, "spin_on_all_atoms_by_element": {"HSE06": {"As": 0.68, "Au": 0.2, "Ga": 0.12}, "DD-PBE0": {"As": 0.68, "Au": 0.18, "Ga": 0.14}, "r²SCAN": {"As": 0.69, "Au": 0.19, "Ga": 0.12}, "PBEsol": {"As": 0.68, "Au": 0.16, "Ga": 0.16}, "PBEsol on the mesh": {"As": 0.68, "Au": 0.16, "Ga": 0.16}}, "isotopes": {"¹⁹⁷Au": {"I": "3/2", "γ/2π_MHz/T": 0.741, "Q_barn": 0.547, "natural_abundance_percent": 100.0, "tests_on_radicals": {"with pure d spin": {"all_electron_a_in_HSE06_MHz": -179, "VASP's_error_percent": {"HSE06": -9, "PBEsol": 14}}, "with s-like spin": {"all_electron_a_in_HSE06_MHz": 2786, "VASP's_error_percent": {"HSE06": 5, "r²SCAN": 8, "PBEsol": 12}}, "VASP's_error_in_b_in_HSE06_percent": 25}}, "⁷⁵As": {"I": "3/2", "γ/2π_MHz/T": 7.315, "Q_barn": 0.314, "natural_abundance_percent": 100.0, "tests_on_radicals": {"with s-like spin": {"all_electron_a_in_HSE06_MHz": 1127, "VASP's_error_percent": {"HSE06": 2, "r²SCAN": -3, "PBEsol": 3}}, "with pure p spin": {"all_electron_a_in_HSE06_MHz": -25.0, "VASP's_error_percent": {"HSE06": 43, "r²SCAN": 218, "PBEsol": -30}}, "VASP's_error_in_b_in_HSE06_percent": 1}}, "⁶⁹Ga": {"I": "3/2", "γ/2π_MHz/T": 10.248, "Q_barn": 0.171, "natural_abundance_percent": 60.108, "tests_on_radicals": {"with s-like spin": {"all_electron_a_in_HSE06_MHz": 1783, "VASP's_error_percent": {"HSE06": 1, "r²SCAN": -4, "PBEsol": 1}}, "with pure p spin": {"all_electron_a_in_HSE06_MHz": -310, "VASP's_error_percent": {"HSE06": 6, "r²SCAN": 39, "PBEsol": 2}}, "VASP's_error_in_b_in_HSE06_percent": 3}}}, "about_the_shells": "No symmetry was imposed on the runs. The approximate point group has those of the crystal's operations that keep the nearby atoms within 0.07 Å (0.2 Å in a flexible network, if its bonds match), and the main spins and their couplings within 15%, in HSE06 or on a mesh if one was run. Spins and tensors are averaged over it, since the supercell and its k-point often have less symmetry than the defect. Where they split like nuclei by more than that, the group found is too low. A shell is the nuclei of one element that lie about as far from the defect's middle and whose principal values match within about 5% of the largest, by symmetry or by chance. Its values are their mean, and its place, neighbours and axis are those of one of them. Only the defect's own atoms, those with the most spin and the most strongly coupled are given, and none that lies nearly as close to the defect's image in the next cell. The values are for one frozen structure, whose spin can be gathered on fewer atoms than ESR finds. A real centre that hops or tunnels between like distortions shows their average, and one on another of the host's sites may differ.", "approximate_point_group": "Cs", "shells": [{"nucleus": "¹⁹⁷Au", "count": 1, "role": "the defect's own", "place_Å": "0.00 0.00 0.00", "from_the_nearest_atom_with_the_most_spin_Å": 2.53, "neighbours": "4 As at 2.49 to 2.53 Å", "spin_on_each_atom": {"HSE06": 0.199, "DD-PBE0": 0.18, "r²SCAN": 0.189, "PBEsol": 0.158, "PBEsol on the mesh": 0.158}, "spin_in_its_sphere_in_HSE06": {"s": -0.003, "p": 0.04, "d": 0.122}, "isotropic_a_MHz": {"HSE06": -43.8, "DD-PBE0": -27.0, "r²SCAN": -33.9, "PBEsol": -13.4, "PBEsol on the mesh": -15.3}, "core's_part_of_a_in_HSE06_MHz": -20.3, "axial_b_MHz": {"HSE06": 12.9, "DD-PBE0": 11.1, "r²SCAN": 11.8, "PBEsol": 9.46, "PBEsol on the mesh": 6.05}, "principal_values_in_HSE06_MHz": [-60.7, -52.6, -18.0], "axis_of_b_in_HSE06": "0.51 0.69 0.51"}, {"nucleus": "⁷⁵As", "count": 1, "role": "the one with the most spin in HSE06", "caution": "Some of these results are doubtful; see the notes after them.", "place_Å": "1.49 1.43 1.46", "neighbours": "3 Ga at 2.43 to 2.45 Å and 1 Au at 2.53 Å", "spin_on_each_atom": {"HSE06": 0.271, "DD-PBE0": 0.228, "r²SCAN": 0.244, "PBEsol": 0.19, "PBEsol on the mesh": 0.153}, "spin_in_its_sphere_in_HSE06": {"s": 0.012, "p": 0.143}, "isotropic_a_MHz": {"HSE06": 213, "DD-PBE0": 161, "r²SCAN": 194, "PBEsol": 141, "PBEsol on the mesh": 110}, "axial_b_MHz": {"HSE06": 95.6, "DD-PBE0": 80.3, "r²SCAN": 86.3, "PBEsol": 66.9, "PBEsol on the mesh": 51.2}, "principal_values_in_HSE06_MHz": [404, 118, 117], "axis_of_b_in_HSE06": "0.53 0.66 0.53", "quadrupole_coupling_eQVzz/h_MHz": {"HSE06": 56.8, "DD-PBE0": 41.7, "r²SCAN": 44.0, "PBEsol": 29.9, "PBEsol on the mesh": 17.9}, "η_in_HSE06": 0.01, "notes_on_the_results": {"caution": ["Between the one k-point and the mesh, PBEsol differs by over a third in this shell's quadrupole coupling, so every method is rough there."]}}, {"nucleus": "⁷⁵As", "count": 2, "place_Å": "1.55 -1.36 -1.40", "from_the_nearest_atom_with_the_most_spin_Å": 3.99, "neighbours": "3 Ga at 2.41 to 2.45 Å and 1 Au at 2.49 Å", "spin_on_each_atom": {"HSE06": 0.073, "DD-PBE0": 0.069, "r²SCAN": 0.069, "PBEsol": 0.062, "PBEsol on the mesh": 0.064}, "spin_in_its_sphere_in_HSE06": {"s": 0.003, "p": 0.038, "d": 0.001}, "isotropic_a_MHz": {"HSE06": 40.7, "DD-PBE0": 31.0, "r²SCAN": 41.5, "PBEsol": 28.1, "PBEsol on the mesh": 28.3}, "axial_b_MHz": {"HSE06": 25.9, "DD-PBE0": 24.3, "r²SCAN": 24.6, "PBEsol": 21.9, "PBEsol on the mesh": 19.3}, "principal_values_in_HSE06_MHz": [92.5, 15.9, 13.6], "axis_of_b_in_HSE06": "-0.15 0.78 0.61", "quadrupole_coupling_eQVzz/h_MHz": {"HSE06": -49.3, "DD-PBE0": -48.1, "r²SCAN": -46.6, "PBEsol": -46.9, "PBEsol on the mesh": -38.2}, "η_in_HSE06": 0.42}, {"nucleus": "⁷⁵As", "count": 2, "caution": "Some of these results are doubtful; see the notes after them.", "place_Å": "1.45 4.28 4.27", "from_the_nearest_atom_with_the_most_spin_Å": 4.0, "neighbours": "4 Ga at 2.45 to 2.48 Å", "spin_on_each_atom": {"HSE06": 0.035, "DD-PBE0": 0.036, "r²SCAN": 0.036, "PBEsol": 0.035, "PBEsol on the mesh": 0.027}, "spin_in_its_sphere_in_HSE06": {"s": 0.002, "p": 0.02}, "isotropic_a_MHz": {"HSE06": 29.2, "DD-PBE0": 24.4, "r²SCAN": 33.0, "PBEsol": 24.2, "PBEsol on the mesh": 22.0}, "axial_b_MHz": {"HSE06": 13.9, "DD-PBE0": 14.1, "r²SCAN": 14.3, "PBEsol": 13.8, "PBEsol on the mesh": 10.0}, "principal_values_in_HSE06_MHz": [57.1, 15.7, 14.9], "axis_of_b_in_HSE06": "0.39 0.68 0.62", "quadrupole_coupling_eQVzz/h_MHz": {"HSE06": -6.73, "DD-PBE0": -7.07, "r²SCAN": -6.59, "PBEsol": -7.3, "PBEsol on the mesh": -3.05}, "η_in_HSE06": 0.4, "notes_on_the_results": {"caution": ["Between the one k-point and the mesh, PBEsol differs by over a third in this shell's quadrupole coupling, so every method is rough there."]}}, {"nucleus": "⁶⁹Ga", "count": 2, "place_Å": "-2.78 -2.76 0.08", "from_the_nearest_atom_with_the_most_spin_Å": 6.13, "neighbours": "4 As at 2.44 to 2.47 Å", "spin_on_each_atom": {"HSE06": 0.02, "DD-PBE0": 0.02, "r²SCAN": 0.019, "PBEsol": 0.019, "PBEsol on the mesh": 0.015}, "spin_in_its_sphere_in_HSE06": {"s": 0.003, "p": 0.012, "d": 0.004}, "isotropic_a_MHz": {"HSE06": 35.6, "DD-PBE0": 35.5, "r²SCAN": 38.1, "PBEsol": 37.8, "PBEsol on the mesh": 29.3}, "axial_b_MHz": {"HSE06": 6.11, "DD-PBE0": 5.75, "r²SCAN": 5.98, "PBEsol": 5.29, "PBEsol on the mesh": 3.97}, "principal_values_in_HSE06_MHz": [47.8, 30.1, 28.9], "axis_of_b_in_HSE06": "0.53 0.55 0.64"}, {"nucleus": "⁷⁵As", "count": 2, "caution": "Some of these results are doubtful; see the notes after them.", "place_Å": "1.46 -4.20 -4.22", "from_the_nearest_atom_with_the_most_spin_Å": 8.0, "neighbours": "4 Ga at 2.45 to 2.47 Å", "spin_on_each_atom": {"HSE06": 0.024, "DD-PBE0": 0.024, "r²SCAN": 0.025, "PBEsol": 0.024, "PBEsol on the mesh": 0.019}, "spin_in_its_sphere_in_HSE06": {"s": 0.001, "p": 0.013}, "isotropic_a_MHz": {"HSE06": 21.2, "DD-PBE0": 18.8, "r²SCAN": 24.6, "PBEsol": 19.2, "PBEsol on the mesh": 17.8}, "axial_b_MHz": {"HSE06": 9.25, "DD-PBE0": 9.53, "r²SCAN": 9.65, "PBEsol": 9.47, "PBEsol on the mesh": 7.22}, "principal_values_in_HSE06_MHz": [39.7, 12.3, 11.6], "axis_of_b_in_HSE06": "-0.31 0.69 0.65", "quadrupole_coupling_eQVzz/h_MHz": {"HSE06": -8.71, "DD-PBE0": -9.61, "r²SCAN": -9.26, "PBEsol": -10.7, "PBEsol on the mesh": -6.98}, "η_in_HSE06": 0.55, "notes_on_the_results": {"caution": ["Between the one k-point and the mesh, PBEsol differs by over a third in this shell's quadrupole coupling, so every method is rough there."]}}, {"nucleus": "⁶⁹Ga", "count": 1, "caution": "Some of these results are doubtful; see the notes after them.", "place_Å": "-2.80 0.09 -2.81", "from_the_nearest_atom_with_the_most_spin_Å": 6.2, "neighbours": "4 As at 2.42 to 2.47 Å", "spin_on_each_atom": {"HSE06": 0.011, "DD-PBE0": 0.01, "r²SCAN": 0.011, "PBEsol": 0.01, "PBEsol on the mesh": 0.008}, "spin_in_its_sphere_in_HSE06": {"s": 0.002, "p": 0.009, "d": 0.001}, "isotropic_a_MHz": {"HSE06": 31.5, "DD-PBE0": 29.3, "r²SCAN": 33.5, "PBEsol": 29.9, "PBEsol on the mesh": 16.8}, "axial_b_MHz": {"HSE06": 3.91, "DD-PBE0": 3.7, "r²SCAN": 4.07, "PBEsol": 3.51, "PBEsol on the mesh": 2.7}, "principal_values_in_HSE06_MHz": [39.4, 27.7, 27.6], "axis_of_b_in_HSE06": "0.53 0.67 0.53", "notes_on_the_results": {"caution": ["Between the one k-point and the mesh, PBEsol differs by over a third in this shell's largest hyperfine coupling, so every method is rough there."]}}, {"nucleus": "⁷⁵As", "count": 1, "caution": "Some of these results are doubtful; see the notes after them.", "place_Å": "4.30 1.45 4.29", "from_the_nearest_atom_with_the_most_spin_Å": 3.99, "neighbours": "4 Ga at 2.45 to 2.46 Å", "spin_on_each_atom": {"HSE06": 0.021, "DD-PBE0": 0.021, "r²SCAN": 0.021, "PBEsol": 0.02, "PBEsol on the mesh": 0.018}, "spin_in_its_sphere_in_HSE06": {"s": 0.001, "p": 0.012}, "isotropic_a_MHz": {"HSE06": 17.4, "DD-PBE0": 13.3, "r²SCAN": 18.7, "PBEsol": 12.7, "PBEsol on the mesh": 9.51}, "axial_b_MHz": {"HSE06": 8.31, "DD-PBE0": 8.1, "r²SCAN": 8.44, "PBEsol": 7.92, "PBEsol on the mesh": 6.72}, "principal_values_in_HSE06_MHz": [34.0, 9.32, 8.93], "axis_of_b_in_HSE06": "0.61 0.51 0.61", "quadrupole_coupling_eQVzz/h_MHz": {"HSE06": 5.31, "DD-PBE0": 6.29, "r²SCAN": 5.74, "PBEsol": 7.06, "PBEsol on the mesh": 1.53}, "η_in_HSE06": 0.21, "notes_on_the_results": {"caution": ["Between the one k-point and the mesh, PBEsol differs by over a third in this shell's quadrupole coupling, so every method is rough there."]}}], "agreement_between_methods": {"about": "Each is against HSE06. The overlap is 1 − Σ|s − s′|/Σ(|s| + |s′|) over all atoms, and is 1 where their spins are the same. The counts and the mean are over the shells above that have a principal value of 5 MHz or more in HSE06, and the mean is of the changes' sizes, in the principal value whose axis lies nearest to that of HSE06's largest.", "DD-PBE0": {"overlap_of_the_atoms'_spins": 0.93, "shells_with_the_same_sign_of_a": "8 of 8", "same_strongest_shell": true, "mean_change_in_the_largest_principal_value_percent": 12}, "r²SCAN": {"overlap_of_the_atoms'_spins": 0.95, "shells_with_the_same_sign_of_a": "8 of 8", "same_strongest_shell": true, "mean_change_in_the_largest_principal_value_percent": 8}, "PBEsol": {"overlap_of_the_atoms'_spins": 0.86, "shells_with_the_same_sign_of_a": "8 of 8", "same_strongest_shell": true, "mean_change_in_the_largest_principal_value_percent": 19}}, "host_crystal": {"space_group": "F-43m", "primitive_cell_Å": ["2.8340 -2.8341 0.0000", "-2.8340 0.0000 -2.8340", "2.8340 2.8341 0.0000"], "supercell_matrix": [[3, 6, 3], [3, 0, 3], [3, 0, -3]], "nearest_image_Å": 17}, "run_times": ["a rough start in PBEsol or PBEsol+U, an HSE06 relaxation, and the couplings in HSE06 and then in the three other methods, and in PBEsol on a mesh, in VASP (216 atoms): 19,090 s on 32 vCPUs (AMD EPYC)."]}